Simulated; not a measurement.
{"formula": "KPt2Se3", "space_group": "R-3m", "property": "orbital make-up of the electronic states", "method": {"name": "r²SCAN+rVV10, with Löwdin's projections of the states", "program": "our DFT code", "known_error": "In our tests on 61 crystals, our DFT code and VASP agreed within 0.05 eV on a centre and 1 point on a share nine times in ten, but another choice of orbitals often changes a share by 10 to 60% of itself, and typically moves a centre by 0.1 eV, or by 0.3 for an early metal's d and 0.7 for a metal's p."}, "notes": ["Our DFT code projects the states on free atoms' orbitals, made orthogonal by Löwdin's method, and our own script averages over energy, so counts and shares are approximate.", "A shell's centre is the mean energy of the middle 80% of its filled states, over all its element's atoms, and its marks are the means around their 10% and 90% points. Its count includes its share of the bonds, so a formally empty shell has one too.", "Energies are from the valence-band top, and states are counted down to −12 eV, or −17 for K 3p and Se 4p. A shell may have gaps between its marks, so its centre is a mean and needn't be a level. Weight in a distant band can pull a mark far out, and the centre too.", "The shares of the highest filled and the lowest empty state are means over any states that are degenerate with them. Those within 0.3 eV can differ, since a flatter band nearby can outweigh that state.", "The rest of the states lies in shells that aren't named, such as most elements' outer s, or in no orbital, as between the atoms. Most metals' empty p shells aren't projected on, so their neighbours' counts and shares take in part of that weight.", "These states are calculated without spin–orbit coupling, which would split Pt 5d and Se 4p.", "The remaining notes are on the crystal's structure and ground state.", "With spin–orbit coupling a gap in r²SCAN+rVV10 is usually too narrow, so it needn't be nearer the real one than the gap without."], "caution": "The crystal's structure or ground state is in some doubt; see the notes after the results.", "structure": {"cell": {"a": 7.38, "c": 18.988}, "sites": [["K", "6c", 0, 0, 0.2008], ["Pt", "3a", 0, 0, 0], ["Pt", "9e", 0.5, 0, 0], ["Se", "18h", 0.1626, 0.8374, 0.6003]], "relaxed_in": "r²SCAN+rVV10", "starting_structure": "a calculated one from the Materials Project"}, "values": {"filled_shells": {"K 3p": {"electrons_per_atom": 6.0, "centre_eV": -13.85, "lower_mark_eV": -14.0, "upper_mark_eV": -13.6}, "Pt 5d": {"electrons_per_atom": 8.7, "centre_eV": -2.71, "lower_mark_eV": -5.2, "upper_mark_eV": -0.8}, "Se 4p": {"electrons_per_atom": 4.5, "centre_eV": -3.16, "lower_mark_eV": -5.6, "upper_mark_eV": -0.5}}, "shares_within_0.3_eV_of_the_valence_band_top_percent": {"Se 4p": 64, "Pt 5d": 33, "the rest": 3}, "shares_within_0.3_eV_of_the_conduction_band_bottom_percent": {"Se 4p": 56, "Pt 5d": 35, "the rest": 9}, "shares_of_the_highest_filled_state_percent": {"Se 4p": 64, "Pt 5d": 34, "the rest": 2}, "shares_of_the_lowest_empty_state_percent": {"Se 4p": 53, "Pt 5d": 38, "the rest": 9}}, "ground_state": {"method": "r²SCAN+rVV10", "program": "our DFT code", "energy_above_hull_meV_per_atom": 0, "magnetic_order": "none"}, "notes_on_the_results": {"notes": ["The highest energy at which K 3p holds most of the states is −13.61 eV, with no empty range between that and the next filled states.", "The remaining notes are on the crystal's structure and ground state.", "At its size, the gap in r²SCAN+rVV10 is typically 20 to 40% too narrow, by our tests, and can be under half the real one."]}, "run_times": {"this_property": ["Our DFT code, r²SCAN+rVV10 single point with density of states (12 atoms, 4×4×4 k-mesh, 9×9×9 k-mesh for the density of states): 20 s on 16 vCPUs (AMD EPYC)."]}}